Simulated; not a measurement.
{"formula": "MnFe2", "space_group": "Cmcm", "property": "Bader charges", "method": {"name": "r²SCAN, with Bader's analysis of the density", "program": "our DFT code", "known_error": "In our tests on over 100 crystals, our DFT code's and VASP's mean charges of an element differed by 0.01 e in the median, and by about 0.3 e at most, in perchlorates, where our DFT code's match a calculation with all the electrons."}, "notes": ["A Bader charge is not an oxidation state: in a salt it's usually smaller, and in an alloy it also counts how the atoms share the space.", "Our own script averages the atoms' charges, and gives any maximum of the density on a bond between two like atoms of a non-metal or metalloid to those atoms.", "Electrons between the atoms, as in an electride, count as an atom's unless the density has a maximum there.", "The remaining notes are on the crystal's structure and ground state.", "r²SCAN puts the magnetic metals Cr, Fe and Co too low in energy beside many of their compounds, so one that has been made can seem unstable, most of all where that element is among its competing phases.", "r²SCAN can give a metal moments that are too large, or that the real one lacks, and can choose the wrong order.", "r²SCAN's large moments on Mn made several metals' volumes over 5% too large in our tests."], "caution": "The crystal's structure or ground state is in some doubt; see the notes after the results.", "values": {"mean_charges_e": {"Mn": 0.22, "Fe": -0.11}, "mean_basin_volumes_Å3": {"Mn": 12.6, "Fe": 13.3}}, "structure": {"cell": {"a": 2.521, "b": 14.398, "c": 4.323}, "sites": [["Mn", "4c", 0, 0.1174, 0.25], ["Fe", "4c", 0, 0.4533, 0.25], ["Fe", "4c", 0, 0.7871, 0.25]], "relaxed_in": "r²SCAN", "starting_structure": "a calculated one from the Alexandria database"}, "ground_state": {"method": "r²SCAN", "program": "our DFT code", "energy_above_hull_meV_per_atom": 161, "magnetic_order": "ferromagnetic", "kind_of_order_is_decided_in_this_method": false}, "notes_on_the_results": {"notes": ["The remaining notes are on the crystal's structure and ground state.", "The magnetic order is undecided, since the lowest states are too close to rank with confidence."]}, "run_times": {"this_property": ["Our DFT code, r²SCAN single point with Bader charges (6 atoms, 1,120 k-points, spin-polarised): 69 s on 4 vCPUs (AMD EPYC)."]}}